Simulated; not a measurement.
{"formula": "LaZr4Se8", "space_group": "R-3m", "property": "plasma frequency and Fermi velocity", "method": {"name": "r²SCAN+rVV10", "program": "The DFT code and BoltzTraP2 26.3.1", "known_error": "In our tests on 28 metals, its plasma frequencies missed the measured ones by 13% in the median and were mostly too high, most of all in the magnets Fe and FeSn, at 1.7 and 2.6 times the measured."}, "notes": ["BoltzTraP2 interpolated the bands from 189 irreducible k-points. The sums over the Fermi surface are at 300 K, without spin–orbit coupling. The plasma frequency is Drude's, unscreened. All electrons are taken to have one mean free path λ, which isn't calculated. Correlations that make electrons heavier are left out."], "structure": {"cell": {"a": 7.559, "c": 21.013}, "sites": [["La", "3a", 0, 0, 0], ["Zr", "3b", 0, 0, 0.5], ["Zr", "9d", 0.5, 0, 0.5], ["Se", "6c", 0, 0, 0.242], ["Se", "18h", 0.162, 0.838, 0.5774]], "relaxed_in": "r²SCAN+rVV10", "starting_structure": "a calculated one from the Alexandria database"}, "values": {"plasma_frequency_eV": 3.13, "rms_fermi_velocity_1e5_m_per_s": 5.47, "resistivity_times_mean_free_path_1e-16_ohm_m2": 28.5, "lowest_plasma_frequency_eV": 1.24, "highest_plasma_frequency_eV": 3.73, "resistivity_times_mean_free_path_along_best_axis_1e-16_ohm_m2": 20.1, "resistivity_times_mean_free_path_along_worst_axis_1e-16_ohm_m2": 177}, "ground_state": {"method": "r²SCAN+rVV10", "program": "dft", "energy_above_hull_meV_per_atom": 33, "magnetic_order": "none"}, "notes_on_the_results": {"notes": ["The plasma frequency is 3.73 eV in the ab plane and 1.24 along c, with a root mean square of 3.13. On their own k-mesh, these sums have 0.33 states per eV and atom at the Fermi level.", "The resistivity times λ is 20.1 × 10⁻¹⁶ Ω m² in the ab plane and 177 along c, with a harmonic mean of 28.5."]}, "run_times": {"this_property": ["r²SCAN+rVV10 single point with band energies, 5 runs (13 atoms, 162 k-points): from 10 s (bands at 32 k-points) to 40 s (bands at 320 k-points) on 16 vCPUs (Intel Xeon), summing to 2.3 min.", "BoltzTraP2, band interpolation and Boltzmann transport, 3 runs (13 atoms, 6 bands): from 3 s (32 irreducible k-points) to 8 s (80 irreducible k-points) on 4 vCPUs (AMD EPYC), summing to 17 s.", "Together these used 38 vCPU-minutes."]}}